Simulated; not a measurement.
{"formula": "BiInGeO5", "space_group": "C2/c", "property": "refractive index and optical absorption", "method": {"name": "r²SCAN with spin–orbit coupling, by independent particles, with the shift that would give HSE06's gap without the coupling, and without excitons, local fields or phonons", "program": "dft", "known_error": "In our tests it missed 15 measured gaps of compounds of Tl, Pb or Bi by 0.4 eV on average, mostly too low, and eight refractive indices were 4% too high."}, "notes": ["Each transition is smeared by 0.1 eV, which limits how well an onset is placed.", "The remaining notes are on the crystal's structure and ground state.", "With spin–orbit coupling a gap in r²SCAN is usually too narrow, so it needn't be nearer the real one than the gap without."], "values": {"refractive_index_at_long_wavelengths": 2.13, "electronic_permittivity": 4.54, "refractive_index_at_589_nm": 2.21, "refractive_index_at_589_nm_by_polarisation": {"at 11° from a": 2.18, "at 34° from c": 2.22, "along b": 2.23}, "birefringence_at_long_wavelengths": 0.049, "birefringence_at_589_nm": 0.047, "abbe_number": 18, "onset_of_direct_absorption_at_1_per_μm_eV": 3.75, "onset_above_band_gap_eV": 0.14, "onset_of_direct_absorption_at_10_per_μm_eV": 4.01, "direct_absorption_at_589_nm_per_μm": 0, "efficiency_of_an_ideal_solar_cell_0.5_μm_thick_by_direct_absorption_percent": 0.5}, "structure": {"cell": {"a": 6.829, "b": 9.522, "c": 7.223, "beta": 112.88}, "sites": [["Bi", "4e", 0, 0.3184, 0.25], ["In", "4a", 0, 0, 0], ["Ge", "4e", 0, 0.6741, 0.25], ["O", "4e", 0, 0.0971, 0.25], ["O", "8f", 0.1184, 0.2183, 0.6192], ["O", "8f", 0.177, 0.4317, 0.9387]], "relaxed_in": "r²SCAN", "starting_structure": "a calculated one from the Alexandria database"}, "ground_state": {"method": "r²SCAN", "program": "dft", "energy_above_hull_meV_per_atom": 50, "magnetic_order": "none"}, "notes_on_the_results": {"notes": ["Every transition is moved up by 0.78 eV, which without the coupling would make the least direct gap 4.02 eV, as in HSE06. The coupling narrows r²SCAN's least direct gap by 0.41 eV, to 2.83 eV, which the shift makes 3.62 eV. It narrows r²SCAN's band gap by 0.41 eV, and the same change turns the 4.02 eV in HSE06 into 3.60 eV.", "Some polarisation reaches 1 per μm at 3.71 eV, and at 3.90 eV all of them do, a spread of 0.18 eV. The first polarisation lies along b and the last at 37° from c, 90° apart.", "Up to 11 eV, the mean ε₂, smoothed, has peaks of 4.6 at 4.8 eV, 4.4 at 6.5 eV and 4.6 at 7.3 eV.", "Without the coupling, by the same functional and shift, absorption would reach 1 per μm at 4.14 eV, which is 0.12 eV above its band gap of 4.02 eV; the spread between polarisations would be 0.30 eV; the index at 589 nm would be 2.15; the Abbe number would be 23.5; a film's efficiency would be 0.0%.", "The remaining notes are on the crystal's structure and ground state.", "Without spin–orbit coupling, a wide gap in r²SCAN of an oxide of Bi is typically within about 10% of the measured edge of absorption."]}, "run_times": {"this_property": ["r²SCAN single point (16 atoms, 45 k-points): 8 s on 4 vCPUs (AMD EPYC).", "HSE06 single point with band energies (16 atoms, 24 k-points, bands at 6 k-points): 24 s on 16 vCPUs (AMD EPYC).", "r²SCAN+SOC single point with band energies (16 atoms, 45 k-points, with a search for the band edges over many further k-points): 17 s on 16 vCPUs (AMD EPYC).", "r²SCAN+SOC single point with independent-particle optics (16 atoms, 63 k-points, 1,701-point k-mesh for the optics, 96 empty bands): 23 min on 32 vCPUs (AMD EPYC).", "r²SCAN single point with independent-particle optics (16 atoms, 63 k-points, 1,701-point k-mesh for the optics, 48 empty bands): 2.8 min on 16 vCPUs (AMD EPYC).", "r²SCAN single point with independent-particle optics (16 atoms, 84 k-points, 48 empty bands): 5.0 min on 4 vCPUs (AMD EPYC).", "Together these used 14 vCPU-hours."]}}